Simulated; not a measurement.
{"formula": "Cr3Fe3SiAs2", "space_group": "P-62m", "property": "electric field gradients and quadrupole couplings", "method": {"name": "r²SCAN", "program": "dft", "known_error": "In our tests on 74 crystals, none a known magnet or with a U, 83 quadrupole couplings lay typically 10% from the measured ones, but small ones can be far off, and in four salts with nearly degenerate d orbitals Fe's Mössbauer splittings were mostly 1.6 to 3 times too large."}, "notes": ["The gradients are for atoms at rest. Vzz is the tensor's principal value of largest size. A coupling is the size of eQVzz/h, for the isotope's tabulated quadrupole moment Q (Stone, IAEA, INDC(NDS)-0833, 2021).", "The remaining notes are on the crystal's structure and ground state.", "r²SCAN puts the magnetic metals Cr, Fe and Co too low in energy beside many of their compounds, so one that has been made can seem unstable, most of all where that element is among its competing phases.", "r²SCAN can give a metal moments that are too large, or that the real one lacks, and can choose the wrong order.", "r²SCAN's large moments on Cr made several metals' volumes over 5% too large in our tests."], "caution": "Some of these results are doubtful; see the notes after them.", "values": {"sites": {"Cr": {"Vzz_1e21_V_per_m2": -2.77, "asymmetry": 0.61, "isotope": "53Cr", "quadrupole_coupling_size_MHz": 10.0, "highest_NQR_line_MHz": 5.31}, "Fe": {"Vzz_1e21_V_per_m2": -3.36, "asymmetry": 0.08}, "Si": {"Vzz_1e21_V_per_m2": -0.79, "asymmetry": 0.07}, "As": {"Vzz_1e21_V_per_m2": 2.56, "asymmetry": 0.49, "Vzz_axis": "along c", "isotope": "75As", "quadrupole_coupling_size_MHz": 19.2, "highest_NQR_line_MHz": 9.99}}}, "structure": {"cell": {"a": 6.233, "c": 3.543}, "sites": [["Cr", "3f", 0.3958, 0, 0], ["Fe", "3g", 0.7557, 0, 0.5], ["Si", "1a", 0, 0, 0], ["As", "2d", "1/3", "2/3", 0.5]], "relaxed_in": "r²SCAN", "starting_structure": "a calculated one from the Materials Project"}, "ground_state": {"method": "r²SCAN", "program": "dft", "energy_above_hull_meV_per_atom": 103, "magnetic_order": "antiferromagnetic"}, "notes_on_the_results": {"notes": ["By Löwdin's projections, As's p orbital along the axis of Vzz holds 1.31 electrons, and the two across it 1.33 each on average. These counts move charge from anions to cations, so they compare only between sites with like neighbours, and to about 0.03 electron. In our tests an imbalance of under 0.2 electron followed the gradient poorly.", "At Cr, Fe and Si, a coarser mesh of k-points may change the gradient by up to a quarter, or by 0.04 × 10²¹ V/m² where it is small.", "The gradients are those of the magnetic state, whose order, uneven filling of the orbitals or slight distortion can give a site a gradient or an asymmetry that the structure's symmetry forbids. Where it makes a site's atoms differ, the largest is given. Vzz runs from −2.77 to −2.57 at Cr and from −3.36 to +1.46 at Fe. An NQR line leaves out the hyperfine field of that order, which would split it.", "The remaining notes are on the crystal's structure and ground state.", "A non-collinear magnetic order, of which none was calculated, is likely to be lower.", "In its magnetic order, a distortion strains the crystal by up to 0.4% and shifts atoms by up to 0.07 Å, which is averaged out in the structure that is given."]}, "run_times": {"this_property": ["r²SCAN single point with electric field gradients, 2 runs (18 atoms, spin-polarised): 85 s (720 k-points) and 3.4 min (392 k-points) on 16 vCPUs.", "r²SCAN single point (18 atoms, 448 k-points, spin-polarised): 94 s on 16 vCPUs (AMD EPYC).", "Together these used 1.7 vCPU-hours."]}}